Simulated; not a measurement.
{"formula": "MnSc2S4", "space_group": "C2/m", "property": "magnetocrystalline anisotropy and orbital moments", "method": {"name": "r²SCAN with spin–orbit coupling, in the projected form, by second variation", "program": "dft", "known_error": "On insulators with first-row d³ or high-spin d⁵ ions in our tests, it missed the measured anisotropy by up to 0.35 meV per magnetic atom. On eight of those in the DFT code, second variation missed by up to 0.13 meV, which was half of that crystal's measured value, and gave the wrong sign for one with a tiny anisotropy. r²SCAN has no unique form for spins that can tilt. On 60 random magnets with small cells, in the DFT code but with older PAW data and coarser k-meshes, the spin–orbit part in its multicollinear form, which we trust less, differed from the projected form's by a median of 21%, and had the other sign for 6. In the projected form, second variation came within 10% of self-consistent runs for 56 of the 58 of those that had both."}, "notes": ["These values belong to the calculated collinear order, which may well not be the real one, and another order would have others.", "The anisotropy is for 0 K, and includes the dipolar energy. We haven't tested the orbital moments against measurements.", "An element's sites are numbered as they come in the structure.", "The remaining notes are on the crystal's structure and ground state.", "A non-collinear magnetic order, of which none was calculated, may be lower.", "r²SCAN can choose the wrong magnetic order, or give one to a crystal that really has none."], "caution": "Some of these results are doubtful; see the notes after them.", "values": {"anisotropy_constant_MJ_per_m3": 0.058, "anisotropy_energy_meV_per_magnetic_atom": 0.052, "easy_axis": "b", "hard_axis": "[0.92 0 1]", "direction_is_clear_of_the_known_error": false, "orbital_moments_μB": {"spins along b": {"Mn": 0.005}, "spins along [−0.03 0 1]": {"Mn": 0.005}}}, "structure": {"cell": {"a": 13.565, "b": 3.679, "c": 6.418, "beta": 117.73}, "sites": [["Mn", "2a", 0, 0, 0], ["Sc", "4i", 0.2681, 0, 0.2779], ["S", "4i", 0.1241, 0, 0.4402], ["S", "4i", 0.3662, 0, 0.0175]], "relaxed_in": "r²SCAN", "starting_structure": "a calculated one from the Alexandria database"}, "ground_state": {"method": "r²SCAN", "program": "dft", "energy_above_hull_meV_per_atom": 35, "magnetic_order": "antiferromagnetic"}, "notes_on_the_results": {"notes": ["In the calculated order, spins are parallel out to 6.42 Å, and opposed in all of the Mn–Mn pairs at 7.03 Å and in all at 7.08 Å. The real crystal's pattern can be another.", "Spin–orbit coupling is added to the collinear state by second variation. In r²SCAN the spin moments within atomic spheres are Mn ±4.31, S2 ±0.04 μB. Without spin–orbit coupling, and on a rough k-mesh, the gap is about 1.4 eV.", "The easiest direction comes out as b. Spins along [−0.03 0 1] cost 0.052 meV per magnetic atom more, and along [0.92 0 1], the hardest, 0.144. The barrier between the first two is K = 0.058 MJ/m³. In our tests on insulators semilocal functionals have missed by as much as this K, so which direction is easiest is in some doubt.", "In meV per magnetic atom, the energy along [−0.03 0 1] less that along b is made of −0.007 from spin–orbit coupling in second variation and +0.058 from the dipolar fields between the atoms (without a sample's shape). Half the change in each element's spin–orbit energy is Mn −0.003, Sc −0.001, S −0.003. That splits what two elements cause together equally between them, and would add up to the first part if second order were exact.", "Orbital moments are means over a site's atoms, projected on orthogonalised (Löwdin) atomic orbitals, in second variation, and positive where parallel to the atom's spin.", "The dipolar part is summed over the spin density of the run without spin–orbit coupling. It leaves out each atom's field on itself, taking an atom to be all the points that lie nearest to it.", "In its projected form, r²SCAN sees the spin density only along the direction that is being tested, so a tilt of the spins away from that direction has no exchange field.", "The finest k-mesh has 256 points, with a smearing of 0.05 eV. The directions are compared by their free energies at that smearing. The PAW data and the cutoff, of 528 eV, are the defaults of the DFT code.", "The remaining notes are on the crystal's structure and ground state.", "The crystal lies 35 meV per atom above another structure of this formula, a measured one (COD 1532031) in space group Fd-3m.", "Without a U, the gap in r²SCAN of a compound with moments on an open d shell can be several times too narrow."]}, "run_times": {"this_property": ["r²SCAN single point (14 atoms, 32 k-points, spin-polarised): 16 s on 4 vCPUs (Intel Xeon).", "NumPy and SciPy, dipolar sum over the spin density: 9 s on 4 vCPUs (Intel Xeon).", "r²SCAN single point with force-theorem magnetic anisotropy, continued from the converged state, 2 runs (14 atoms, 32 k-points, spin-polarised): 49 s and 2.5 min (256-point k-mesh for the non-self-consistent bands) on 4 vCPUs (Intel Xeon).", "Together these used 15 vCPU-minutes."]}}